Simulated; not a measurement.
{"formula": "Cs4VPo4", "space_group": "P4_2/nmc", "property": "orbital make-up of the electronic states", "method": {"name": "r²SCAN+rVV10, with Löwdin's projections of the states", "program": "our DFT code", "known_error": "In our tests on 61 crystals, our DFT code and VASP agreed within 0.05 eV on a centre and 1 point on a share nine times in ten, but another choice of orbitals often changes a share by 10 to 60% of itself, and typically moves a centre by 0.1 eV, or by 0.3 for an early metal's d and 0.7 for a metal's p."}, "notes": ["Our DFT code projects the states on free atoms' orbitals, made orthogonal by Löwdin's method, and our own script averages over energy, so counts and shares are approximate.", "A shell's centre is the mean energy of the middle 80% of its filled states, over all its element's atoms, and its marks are the means around their 10% and 90% points. Its count includes its share of the bonds, so a formally empty shell has one too.", "Energies are from the valence-band top, and states are counted down to −17 eV. A shell may have gaps between its marks, so its centre is a mean and needn't be a level. Weight in a distant band can pull a mark far out, and the centre too.", "The shares of the highest filled and the lowest empty state are means over any states that are degenerate with them. Those within 0.3 eV can differ, since a flatter band nearby can outweigh that state.", "The rest of the states lies in shells that aren't named, such as most elements' outer s, or in no orbital, as between the atoms. Most metals' empty p shells aren't projected on, so their neighbours' counts and shares take in part of that weight.", "The empty d shell of Cs isn't projected on, so the other atoms' shares take in part of that weight.", "These states are calculated without spin–orbit coupling, which would split Cs 5p and Po 6p, and could mix or swap the make-up of the band edges.", "The remaining notes are on the crystal's structure and ground state.", "Nearly all the compounds of Po from which the hull is built are copies of like elements' compounds, so a missing competing phase is likelier than usual.", "The ground state's band edges weren't searched for again with spin–orbit coupling, so its gap with that may be too wide. The ground state's two gaps alone don't show whether spin–orbit coupling has inverted the bands.", "Without spin–orbit coupling, the gap in r²SCAN+rVV10 of a compound of Pb, Bi or Po can be far wider than the real one, as it is in PbTe and Bi₂Te₃.", "With spin–orbit coupling a gap in r²SCAN+rVV10 is usually too narrow, unless the bands are inverted, so it needn't be nearer the real one than the gap without.", "r²SCAN+rVV10 can choose the wrong magnetic order, or give one to a crystal that really has none."], "caution": "The crystal's structure or ground state is in some doubt; see the notes after the results.", "values": {"filled_shells": {"Cs 5p": {"electrons_per_atom": 6.0, "centre_eV": -8.98, "lower_mark_eV": -9.1, "upper_mark_eV": -8.9}, "V 3d": {"electrons_per_atom": 3.7, "centre_eV": -1.66, "lower_mark_eV": -2.2, "upper_mark_eV": -0.3}, "Po 6p": {"electrons_per_atom": 4.9, "centre_eV": -1.43, "lower_mark_eV": -2.4, "upper_mark_eV": -0.5}}, "shares_within_0.3_eV_of_the_valence_band_top_percent": {"V 3d": 50, "Po 6p": 44, "the rest": 5}, "shares_within_0.3_eV_of_the_conduction_band_bottom_percent": {"V 3d": 64, "Po 6p": 31, "the rest": 5}, "shares_of_the_highest_filled_state_percent": {"V 3d": 48, "Po 6p": 47, "the rest": 5}, "shares_of_the_lowest_empty_state_percent": {"V 3d": 65, "Po 6p": 28, "the rest": 7}}, "structure": {"origin_choice": 2, "cell": {"a": 10.747, "c": 7.978}, "sites": [["Cs", "8g", 0.25, 0.0272, 0.5872], ["V", "2a", 0.75, 0.25, 0.75], ["Po", "8g", 0.25, 0.5409, 0.0719]], "relaxed_in": "r²SCAN+rVV10", "starting_structure": "a guess, made by putting other elements into another crystal's structure, with its cell estimated from like compounds, by learned potentials and a fit to DFT's volumes"}, "ground_state": {"method": "r²SCAN+rVV10", "program": "our DFT code", "energy_above_hull_meV_per_atom": 38, "magnetic_order": "antiferromagnetic", "kind_of_order_is_decided_in_this_method": false}, "notes_on_the_results": {"notes": ["The highest energy at which Cs 5p holds most of the states is −8.83 eV, and the next band begins 5.75 eV above that.", "The remaining notes are on the crystal's structure and ground state.", "The magnetic order is undecided, since the lowest states are too close to rank with confidence. The spins lie 8.0 Å or more apart and hardly couple, so they would be paramagnetic at all but the lowest temperatures.", "The gap depends on the order: in r²SCAN+rVV10 and on the same k-points, another state, with a net moment of 1.0 μB per formula unit, has a gap that is 0.09 eV narrower."]}, "run_times": {"this_property": ["Our DFT code, r²SCAN+rVV10 single point with density of states (36 atoms, 3×3×3 k-mesh, 144-point k-mesh for the density of states, spin-polarised): 22 min on 16 vCPUs (Intel Xeon)."]}}